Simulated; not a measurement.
{"formula": "Mn3VBr8", "space_group": "R-3m", "property": "effective masses", "method": {"name": "r²SCAN+U+rVV10 without spin–orbit coupling or phonons, as the bare bands' conductivity masses, averaged over each edge's carriers at 300 K", "program": "The DFT code and BoltzTraP2 26.3.1"}, "notes": ["A carrier's mass is the harmonic mean over directions.", "The distance to the next band is the least at one k-point, among the states within 0.1 eV of the edge.", "The moments are held in their order, which a real crystal may have lost at 300 K. Another order, even of nearly the same energy, can halve or double a heavy mass.", "Values are capped at 50 mₑ. A heavier mass is only rough, and the interpolation's noise can make it far too light.", "These masses can depend strongly on the U, and with the same U two codes differed by a quarter in one of our tests. Real carriers in such a crystal may hop as small polarons, which are left out.", "The remaining notes are on the crystal's structure and ground state.", "In our tests on five chlorides and bromides, the gap in r²SCAN with a U was up to 1.5 eV too narrow.", "r²SCAN+U+rVV10 can choose the wrong magnetic order, or give one to a crystal that really has none."], "caution": "Some of these results are doubtful; see the notes after them.", "structure": {"cell": {"a": 7.67, "c": 18.798}, "sites": [["Mn", "9d", 0.5, 0, 0.5], ["V", "3b", 0, 0, 0.5], ["Br", "6c", 0, 0, 0.2475], ["Br", "18h", 0.1645, 0.8355, 0.5805]], "relaxed_in": "r²SCAN+U+rVV10 (U = 1.7 eV on Mn and 1 eV on V)", "starting_structure": "a guess, made by putting other elements into another crystal's structure, and relaxing or resizing it with learned potentials"}, "values": {"electron_mass_mₑ": 2.6, "electron_masses_by_direction_mₑ": {"in the ab plane": 1.7, "along c": "over 50"}, "electron_density_of_states_mass_mₑ": 7.6, "effective_density_of_conduction_states_at_300_K_per_cm3": 5.3e+20, "distance_to_the_next_conduction_band_of_its_spin_eV": 0.0, "hole_mass_mₑ": 8.5, "hole_masses_by_direction_mₑ": {"in the ab plane": 5.8, "along c": "over 50"}, "hole_density_of_states_mass_mₑ": 17, "effective_density_of_valence_states_at_300_K_per_cm3": 1.7e+21, "distance_to_the_next_valence_band_of_its_spin_eV": 0.0}, "ground_state": {"method": "r²SCAN+U+rVV10", "program": "dft", "energy_above_hull_meV_per_atom": 0, "magnetic_order": "antiferromagnetic"}, "notes_on_the_results": {"notes": ["Electrons: 1.71 mₑ in the ab plane and 190 along c, with a harmonic mean of 2.55. Their density-of-states mass, with all bands and valleys, is 7.63 mₑ. Two bands of one spin meet at the edge, to within 5 meV.", "Holes: 5.75 mₑ in the ab plane and 300 along c, with a harmonic mean of 8.55. Their density-of-states mass, with all bands and valleys, is 16.9 mₑ. At the edge's own wavevector, the next band of its spin lies 0.01 eV lower. Among the states within 0.1 eV of the edge, that vertical distance falls to zero.", "The magnetic cell is twice as large as the crystal's primitive cell. That folds the bands, so the next band can be the same one, brought from another wavevector."], "on_the_method": {"known_error": "We have no test on magnets or on bands as narrow as its holes', whose masses depend strongly on the functional and the U, and whose real carriers often hop as small polarons."}}, "run_times": {"this_property": ["r²SCAN+U+rVV10 single point with band energies, 7 runs (24 atoms, 64 k-points, spin-polarised): from 16 s (bands at 16 k-points) to 3.9 min (bands at 320 k-points) on 16 vCPUs, summing to 13 min.", "BoltzTraP2, band interpolation and Boltzmann transport (24 atoms, 18 bands, 526 irreducible k-points): 13 s on 4 vCPUs (Intel Xeon).", "Together these used 3.6 vCPU-hours."]}}